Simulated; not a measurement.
{"series": "Ions by the loss of tBu from Al(tBu)ₙ, in the gas", "what_changes": "the number of tBu ligands, n", "about": "These values are gathered from the members' own records, and the series may have further members that aren't given here. A pair of members is compared in the methods that have both. The methods disagree on it if two put it in opposite orders, each by more than any stated margin, and it's otherwise too close to tell if one is within that margin. Signs are counted likewise. A percentage is null where the mean size is within the margin. Agreement between methods doesn't show that they're right.", "quantities": [{"quantity": "the threshold at 0 K of dissociative attachment, with the electron on what is lost, in eV", "methods_and_checks": ["A threshold is the least energy that an electron has to bring for the parts at rest, with no barrier or resonance calculated, and a negative one means that the step gives out energy. Single points in PySCF, in a triple-zeta basis with diffuse functions (quadruple zeta for CCSD(T)), on ωB97X-D3(BJ) structures, with a shared spin–orbit shift and, unless the value is vertical, zero-point energy. A member may never have been made. Each ion has the lowest form that any start reached. Other isomers weren't searched for, and may lie lower. Thresholds of attachment aren't checked against measurements."], "members": [{"member": "e⁻ + Al(tBu) → Al + tBu⁻", "ωB97M-V": 2.65, "PBE0-D3(BJ)": 2.54, "r²SCAN-D4": 2.37, "B2GP-PLYP-D3(BJ)": 2.58, "CCSD(T)": 2.52}, {"member": "e⁻ + Al(tBu)2 → Al(tBu) + tBu⁻", "ωB97M-V": 1.37, "PBE0-D3(BJ)": 1.58, "r²SCAN-D4": 1.61, "B2GP-PLYP-D3(BJ)": 1.47, "CCSD(T)": 1.38}, {"member": "e⁻ + Al(tBu)3 → Al(tBu)2 + tBu⁻", "ωB97M-V": 3.05, "PBE0-D3(BJ)": 2.84, "r²SCAN-D4": 2.66, "B2GP-PLYP-D3(BJ)": 2.93}], "agreement": {"margin": 0.05, "all methods": {"on_each_member's_sign": {"agree": 3, "disagree": 0}, "on_each_pair's_order": {"agree": 3, "disagree": 0}}, "PBE0-D3(BJ) against ωB97M-V": {"on_each_member's_sign": {"agree": 3, "disagree": 0}, "on_each_pair's_order": {"agree": 3, "disagree": 0}, "mean_difference": -0.0367, "mean_absolute_difference_as_percent_of_the_mean_size": 7.5, "mean_absolute_difference_in_changes_between_members_as_percent_of_their_mean_size": 25.0}, "r²SCAN-D4 against ωB97M-V": {"on_each_member's_sign": {"agree": 3, "disagree": 0}, "on_each_pair's_order": {"agree": 3, "disagree": 0}, "mean_difference": -0.143, "mean_absolute_difference_as_percent_of_the_mean_size": 12.9, "mean_absolute_difference_in_changes_between_members_as_percent_of_their_mean_size": 37.5}, "B2GP-PLYP-D3(BJ) against ωB97M-V": {"on_each_member's_sign": {"agree": 3, "disagree": 0}, "on_each_pair's_order": {"agree": 3, "disagree": 0}, "mean_difference": -0.03, "mean_absolute_difference_as_percent_of_the_mean_size": 4.1, "mean_absolute_difference_in_changes_between_members_as_percent_of_their_mean_size": 13.1}, "CCSD(T) against ωB97M-V": {"on_each_member's_sign": {"agree": 2, "disagree": 0}, "on_each_pair's_order": {"agree": 1, "disagree": 0}, "mean_difference": -0.06, "mean_absolute_difference_as_percent_of_the_mean_size": 3.5, "mean_absolute_difference_in_changes_between_members_as_percent_of_their_mean_size": 10.9}}}, {"quantity": "the threshold at 0 K of dissociative ionisation, in eV", "methods_and_checks": ["A threshold is the least energy that an electron has to bring for the parts at rest, with no barrier or resonance calculated, and a negative one means that the step gives out energy. Single points in PySCF, in a triple-zeta basis with diffuse functions (quadruple zeta for CCSD(T)), on ωB97X-D3(BJ) structures, with a shared spin–orbit shift and, unless the value is vertical, zero-point energy. A member may never have been made. Each ion has the lowest form that any start reached. Other isomers weren't searched for, and may lie lower. The check that follows covers only the members that are marked as within it. On 16 measured thresholds of dissociative ionisation (of halomethanes, three hydrides and three carbonyls), ωB97M-V is off by a mean of 0.25 eV (2.1%), which passes the limit of 3% that was set beforehand, as do its trends."], "members": [{"member": "e⁻ + Al(tBu) → Al⁺ + tBu + 2 e⁻", "ωB97M-V": 8.17, "PBE0-D3(BJ)": 8.38, "r²SCAN-D4": 8.3, "B2GP-PLYP-D3(BJ)": 8.32, "CCSD(T)": 8.47}, {"member": "e⁻ + Al(tBu)2 → Al(tBu)⁺ + tBu + 2 e⁻", "ωB97M-V": 8.14, "PBE0-D3(BJ)": 8.17, "r²SCAN-D4": 8.15, "B2GP-PLYP-D3(BJ)": 8.25, "CCSD(T)": 8.48}, {"member": "e⁻ + Al(tBu)3 → Al(tBu)2⁺ + tBu + 2 e⁻", "ωB97M-V": 8.65, "PBE0-D3(BJ)": 8.46, "r²SCAN-D4": 8.38, "B2GP-PLYP-D3(BJ)": 8.58}], "agreement": {"margin": 0.05, "all methods": {"on_each_member's_sign": {"agree": 3, "disagree": 0}, "on_each_pair's_order": {"agree": 2, "disagree": 0, "too_close_to_tell": 1}}, "PBE0-D3(BJ) against ωB97M-V": {"on_each_member's_sign": {"agree": 3, "disagree": 0}, "on_each_pair's_order": {"agree": 2, "disagree": 0, "too_close_to_tell": 1}, "mean_difference": 0.0167, "mean_absolute_difference_as_percent_of_the_mean_size": 1.7, "mean_absolute_difference_in_changes_between_members_as_percent_of_their_mean_size": 78.4}, "r²SCAN-D4 against ωB97M-V": {"on_each_member's_sign": {"agree": 3, "disagree": 0}, "on_each_pair's_order": {"agree": 2, "disagree": 0, "too_close_to_tell": 1}, "mean_difference": -0.0433, "mean_absolute_difference_as_percent_of_the_mean_size": 1.6, "mean_absolute_difference_in_changes_between_members_as_percent_of_their_mean_size": 78.4}, "B2GP-PLYP-D3(BJ) against ωB97M-V": {"on_each_member's_sign": {"agree": 3, "disagree": 0}, "on_each_pair's_order": {"agree": 2, "disagree": 0, "too_close_to_tell": 1}, "mean_difference": 0.0633, "mean_absolute_difference_as_percent_of_the_mean_size": 1.3, "mean_absolute_difference_in_changes_between_members_as_percent_of_their_mean_size": 43.1}, "CCSD(T) against ωB97M-V": {"on_each_member's_sign": {"agree": 2, "disagree": 0}, "on_each_pair's_order": {"agree": 0, "disagree": 0, "too_close_to_tell": 1}, "mean_difference": 0.32, "mean_absolute_difference_as_percent_of_the_mean_size": 3.9, "mean_absolute_difference_in_changes_between_members_as_percent_of_their_mean_size": null}}}, {"quantity": "the threshold at 0 K of dissociative attachment, with the electron on what remains, in eV", "methods_and_checks": ["A threshold is the least energy that an electron has to bring for the parts at rest, with no barrier or resonance calculated, and a negative one means that the step gives out energy. Single points in PySCF, in a triple-zeta basis with diffuse functions (quadruple zeta for CCSD(T)), on ωB97X-D3(BJ) structures, with a shared spin–orbit shift and, unless the value is vertical, zero-point energy. A member may never have been made. Each ion has the lowest form that any start reached. Other isomers weren't searched for, and may lie lower. Thresholds of attachment aren't checked against measurements."], "members": [{"member": "e⁻ + Al(tBu) → Al⁻ + tBu", "ωB97M-V": 2.19, "PBE0-D3(BJ)": 1.79, "r²SCAN-D4": 1.56, "B2GP-PLYP-D3(BJ)": 2.13, "CCSD(T)": 2.07}, {"member": "e⁻ + Al(tBu)3 → Al(tBu)2⁻ + tBu", "ωB97M-V": 1.76, "PBE0-D3(BJ)": 1.61, "r²SCAN-D4": 1.47, "B2GP-PLYP-D3(BJ)": 1.76}], "agreement": {"margin": 0.05, "all methods": {"on_each_member's_sign": {"agree": 2, "disagree": 0}, "on_each_pair's_order": {"agree": 1, "disagree": 0}}, "PBE0-D3(BJ) against ωB97M-V": {"on_each_member's_sign": {"agree": 2, "disagree": 0}, "on_each_pair's_order": {"agree": 1, "disagree": 0}, "mean_difference": -0.275, "mean_absolute_difference_as_percent_of_the_mean_size": 13.9, "mean_absolute_difference_in_changes_between_members_as_percent_of_their_mean_size": 58.1}, "r²SCAN-D4 against ωB97M-V": {"on_each_member's_sign": {"agree": 2, "disagree": 0}, "on_each_pair's_order": {"agree": 1, "disagree": 0}, "mean_difference": -0.46, "mean_absolute_difference_as_percent_of_the_mean_size": 23.3, "mean_absolute_difference_in_changes_between_members_as_percent_of_their_mean_size": 79.1}, "B2GP-PLYP-D3(BJ) against ωB97M-V": {"on_each_member's_sign": {"agree": 2, "disagree": 0}, "on_each_pair's_order": {"agree": 1, "disagree": 0}, "mean_difference": -0.03, "mean_absolute_difference_as_percent_of_the_mean_size": 1.5, "mean_absolute_difference_in_changes_between_members_as_percent_of_their_mean_size": 14.0}}}]}